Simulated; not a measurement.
{"material": "amorphous SiO₂/largely crystalline HfO₂ with an oxide layer of 75% P and 25% Pr", "family": "dipole layers between amorphous silica and largely crystalline hafnia", "design": {"dopant": "P", "codopant": "Pr", "share": 25}, "added_cations_1e14_per_cm2": {"P": 5.44, "Pr": 1.81}, "method": "Learned potentials made this structure. NEP89 quenched the two films, and PET-MAD relaxed them, and then, with every mass set to 25 u, melted the middle of the stack at 5000 K, held it at 3200 K for 4.5 ps, cooled it to 1400 K in 9 ps and then to 100 K, and relaxed it. r²SCAN in our DFT code at 500 eV (PAW, Γ point, dipole correction) then relaxed it for up to 12 steps, towards 0.12 eV/Å. Atoms tagged 0 stayed where the potentials put them, and those tagged 2 moved as one body. The undoped stacks' and crystalline oxides' values were calculated beforehand in our DFT code, with the same PAW files. A threshold shift is the vacuum step of a blank, which is the same stack with a layer of HfO₂, less this stack's. The learned potential is poor for open 4f shells, so it melted La in place of Pr, and only the DFT relaxation tells the two apart. There Pr is trivalent, with its 4f electrons held in the core, so their levels are left out of the gap. In trials with P alone, no chain of bonds joined the silica to the hafnia in 3 of 16 cells. The shift of such a cell is that of two separate faces with the oxide between them, and not of a bonded gate stack.", "check_against_measurements": "This method missed its check: for six elements, differences between mean shifts were 0.32 V off, where 0.25 was allowed and predicting no change gives 0.44. That supports a large change's direction, and not its size. The other quantities are unchecked. No measured shift was compared for P. No measured shift was compared for Pr.", "limits": "There is no silicon channel, gate metal or fixed charge, and the layer was put at the interface by hand. The potentials have no explicit long-range electrostatics. PET-MAD's energies favour large dipoles more than r²SCAN's do, so it probably exaggerates differences between layers. The slab's free faces can set its gap. The melt's height is fixed by an assumed volume for each oxide, which the added thickness mostly repeats.", "note": "This is one small glass. Its step scatters from glass to glass by 0.6 to 1.2 V, depending on the layer, so only the mean of many is a prediction. A state's shares are as our DFT code divides it among the atoms, and another division would give other shares.", "caution": "Some of these results are doubtful; see the notes after them.", "zero_of_the_shifts": "The blank only adds HfO₂ to HfO₂, which should shift nothing, yet its vacuum step lies 0.26 ± 0.05 V from that of the stack with no layer, for an unknown cause. So the zero of these shifts is unsure by about that much, and those from the blank were mostly more negative than the measured ones.", "threshold_shift_of_all_cells_V": {"mean": -0.481, "standard_error": 0.098, "cells": 127, "mean_from_the_stack_with_no_layer": -0.208}, "r2SCAN": {"vacuum_step_hafnia_less_silica_eV": -0.422, "slab_gap_eV": 4.528, "highest_filled_state_shares": {"O": 0.96, "Si": 0.0, "Hf": 0.03, "Pr": 0.0, "P": 0.01}, "lowest_empty_state_shares": {"O": 0.39, "Si": 0.0, "Hf": 0.61, "Pr": 0.0, "P": 0.0}, "threshold_shift_V": -0.352, "largest_force_left_eV_per_angstrom": 0.114, "dopants": {"P": {"effective_coordination_number": 3.88, "oxygen_bond_angstrom": 1.54, "share_of_its_oxygens_on_Si": 0.0, "share_of_its_oxygens_on_Hf": 0.52}, "Pr": {"effective_coordination_number": 6.02, "oxygen_bond_angstrom": 2.451, "share_of_its_oxygens_on_Si": 0.08, "share_of_its_oxygens_on_Hf": 0.38}}, "Si_O_Si_bridges": 48, "oxygens_on_one_Si": 0, "O_O_bonds": 0}, "structure_from_the_learned_potentials": {"cell_angstrom": [10.5, 10.5, 30.0], "elements": "O O O O O O Si O O O O Si O Si O O O O O O Si Si O O O Si O O Si Si O O Si O O O Si Si O O O Si O Si O Si O O O O O Si Si Si O O Si Si O Si O Si O Si O O O Si O O O Si O O O Hf O O O Hf Hf Hf O O O Hf Hf O O O O O O O O O O O Hf O O Hf O Hf O Hf O O Hf Hf O O Hf O O Hf Hf Hf O O O O O Hf Hf Hf O O O O O O Hf O O O Hf Hf O O Hf Hf O O O Pr O O O Pr O P O O O O P O O O P O O O P P O O O P", "tags": "10001101011011010100010001101011110100110100101110011000110110110010001012112222121121221212222111111221211221212112211222212111121221121112221211111111111111111111111111", "positions_angstrom": [[0.106, 5.569, 12.451], [0.661, 9.747, 8.079], [6.392, 0.08, 5.814], [7.056, 6.276, 7.704], [9.244, 1.12, 11.67], [6.571, 4.419, 9.543], [3.548, 4.322, 8.326], [1.186, 0.343, 12.508], [1.014, 5.761, 5.456], [1.758, 9.236, 10.51], [6.035, 8.009, 12.605], [2.032, 4.522, 5.755], [3.991, 6.834, 11.577], [6.537, 9.365, 9.852], [0.21, 8.219, 5.961], [8.61, 2.096, 9.359], [8.786, 9.761, 6.804], [3.612, 5.37, 9.532], [6.623, 9.384, 8.228], [3.448, 2.837, 8.973], [7.683, 5.137, 8.635], [4.617, 8.307, 11.81], [4.848, 4.446, 7.357], [6.923, 8.059, 5.879], [3.56, 4.6, 5.103], [10.318, 6.054, 9.415], [4.976, 4.302, 11.592], [0.083, 6.417, 7.868], [1.551, 10.294, 9.32], [8.781, 2.547, 7.828], [7.409, 8.106, 10.428], [2.487, 4.688, 11.859], [1.84, 9.357, 12.126], [3.412, 9.158, 12.535], [0.452, 0.403, 5.701], [0.601, 2.919, 11.999], [10.4, 6.648, 6.257], [6.131, 1.59, 6.382], [0.624, 4.741, 9.985], [8.817, 7.531, 12.527], [1.228, 3.154, 5.306], [0.926, 4.462, 11.572], [7.602, 1.926, 6.941], [0.953, 1.858, 6.267], [0.084, 7.254, 10.467], [5.069, 4.354, 5.75], [8.754, 5.757, 9.65], [5.032, 9.081, 10.431], [7.236, 2.866, 11.492], [2.431, 1.623, 6.877], [10.278, 2.245, 7.321], [0.341, 1.375, 11.528], [7.975, 1.592, 10.758], [3.51, 1.493, 8.069], [5.62, 2.829, 5.43], [5.017, 1.381, 7.535], [7.344, 7.309, 11.868], [6.532, 4.308, 11.165], [8.871, 6.285, 5.771], [3.783, 5.303, 11.142], [0.831, 1.097, 10.005], [7.275, 6.494, 6.112], [7.131, 5.682, 11.809], [10.332, 7.148, 12.082], [2.263, 4.556, 7.367], [8.531, 4.134, 7.696], [7.024, 0.31, 10.467], [10.399, 9.663, 6.634], [6.222, 5.468, 5.357], [3.064, 0.186, 8.878], [0.893, 8.188, 12.752], [7.186, 9.444, 6.693], [9.289, 9.253, 19.286], [4.063, 10.216, 24.884], [7.482, 9.172, 20.988], [9.262, 7.918, 20.767], [9.299, 2.569, 22.883], [7.559, 7.775, 24.839], [7.565, 10.218, 24.887], [5.81, 3.816, 24.467], [5.904, 2.83, 20.742], [7.562, 1.158, 23.362], [0.592, 9.206, 21.036], [7.565, 1.395, 21.263], [4.06, 2.523, 24.834], [0.407, 0.073, 19.519], [4.065, 6.403, 23.361], [9.312, 0.039, 23.073], [2.642, 6.837, 19.184], [4.059, 4.966, 24.892], [3.954, 9.278, 20.682], [2.305, 2.562, 22.882], [0.565, 4.962, 24.897], [9.307, 7.816, 22.881], [5.814, 0.04, 23.07], [7.79, 3.964, 20.629], [0.347, 3.908, 20.625], [7.416, 6.684, 21.141], [2.353, 2.727, 20.68], [5.834, 9.424, 19.013], [2.327, 4.344, 19.406], [5.814, 9.068, 24.459], [5.808, 2.566, 22.879], [4.138, 5.26, 19.568], [7.56, 4.967, 24.896], [9.307, 2.681, 20.833], [10.398, 4.462, 17.766], [0.555, 2.52, 24.837], [9.309, 3.817, 24.471], [5.731, 8.08, 20.722], [5.814, 5.287, 23.077], [6.031, 1.398, 19.3], [7.562, 6.406, 23.367], [4.052, 6.694, 21.241], [0.901, 6.944, 17.588], [2.316, 9.065, 24.46], [0.566, 6.4, 23.364], [7.61, 0.059, 19.51], [4.029, 4.612, 17.367], [2.321, 7.812, 22.875], [7.554, 2.524, 24.84], [4.069, 7.773, 24.832], [9.313, 5.29, 23.085], [2.301, 8.124, 20.861], [4.062, 1.154, 23.359], [0.683, 5.502, 19.342], [0.71, 6.673, 21.138], [4.111, 3.924, 21.094], [0.523, 1.41, 21.253], [0.57, 7.771, 24.831], [3.26, 7.859, 16.932], [2.314, 5.284, 23.074], [9.313, 9.069, 24.465], [9.277, 1.368, 19.298], [9.306, 6.309, 19.509], [0.563, 10.212, 24.89], [7.377, 5.576, 19.277], [4.222, 0.418, 19.359], [4.129, 1.452, 21.181], [2.31, 0.036, 23.071], [0.561, 1.152, 23.364], [2.311, 3.816, 24.467], [1.856, 9.016, 18.747], [5.815, 7.815, 22.875], [7.657, 7.204, 17.688], [5.588, 8.615, 16.792], [7.939, 4.479, 17.545], [2.772, 0.774, 15.189], [9.449, 8.473, 16.372], [0.651, 1.764, 15.512], [9.48, 3.533, 15.681], [8.37, 7.301, 16.345], [9.232, 6.018, 16.051], [7.329, 7.619, 15.311], [2.166, 2.946, 16.811], [9.311, 0.226, 15.192], [3.591, 3.167, 17.3], [5.215, 10.497, 15.281], [2.191, 1.011, 19.481], [5.626, 6.766, 19.162], [9.246, 4.536, 16.774], [7.887, 10.248, 17.284], [3.868, 2.501, 18.662], [4.503, 2.292, 16.256], [4.091, 0.76, 15.933], [9.219, 10.069, 16.546], [3.948, 0.076, 17.334], [10.485, 0.098, 17.296], [5.836, 4.255, 19.288], [2.144, 7.724, 17.92]]}, "structure_after_r2SCAN": {"cell_angstrom": [10.5, 10.5, 30.0], "elements": "O O O O O O Si O O O O Si O Si O O O O O O Si Si O O O Si O O Si Si O O Si O O O Si Si O O O Si O Si O Si O O O O O Si Si Si O O Si Si O Si O Si O Si O O O Si O O O Si O O O Hf O O O Hf Hf Hf O O O Hf Hf O O O O O O O O O O O Hf O O Hf O Hf O Hf O O Hf Hf O O Hf O O Hf Hf Hf O O O O O Hf Hf Hf O O O O O O Hf O O O Hf Hf O O Hf Hf O O O Pr O O O Pr O P O O O O P O O O P O O O P P O O O P", "tags": "10001101011011010100010001101011110100110100101110011000110110110010001012112222121121221212222111111221211221212112211222212111121221121112221211111111111111111111111111", "positions_angstrom": [[0.129, 5.555, 12.43], [0.661, 9.747, 8.079], [6.392, 0.08, 5.814], [7.056, 6.276, 7.704], [9.255, 1.094, 11.656], [6.574, 4.416, 9.54], [3.548, 4.322, 8.326], [1.177, 0.333, 12.515], [1.014, 5.761, 5.456], [1.748, 9.235, 10.509], [6.063, 7.986, 12.574], [2.032, 4.522, 5.755], [4.008, 6.822, 11.566], [6.563, 9.356, 9.852], [0.21, 8.219, 5.961], [8.622, 2.09, 9.357], [8.786, 9.761, 6.804], [3.622, 5.372, 9.525], [6.623, 9.384, 8.228], [3.448, 2.837, 8.973], [7.683, 5.137, 8.635], [4.649, 8.289, 11.786], [4.848, 4.446, 7.357], [6.923, 8.059, 5.879], [3.56, 4.6, 5.103], [10.326, 6.042, 9.413], [4.995, 4.294, 11.581], [0.083, 6.417, 7.868], [1.556, 10.285, 9.316], [8.781, 2.547, 7.828], [7.449, 8.107, 10.418], [2.501, 4.67, 11.836], [1.872, 9.337, 12.119], [3.445, 9.151, 12.481], [0.452, 0.403, 5.701], [0.61, 2.906, 11.95], [10.4, 6.648, 6.257], [6.131, 1.59, 6.382], [0.628, 4.721, 9.96], [8.861, 7.532, 12.494], [1.228, 3.154, 5.306], [0.941, 4.449, 11.549], [7.602, 1.926, 6.941], [0.953, 1.858, 6.267], [0.12, 7.238, 10.457], [5.069, 4.354, 5.75], [8.76, 5.759, 9.643], [5.058, 9.059, 10.405], [7.262, 2.864, 11.488], [2.431, 1.623, 6.877], [10.278, 2.245, 7.321], [0.341, 1.373, 11.499], [7.983, 1.585, 10.757], [3.51, 1.493, 8.069], [5.62, 2.829, 5.43], [5.017, 1.381, 7.535], [7.384, 7.298, 11.86], [6.552, 4.302, 11.166], [8.871, 6.285, 5.771], [3.801, 5.293, 11.138], [0.843, 1.093, 9.988], [7.275, 6.494, 6.112], [7.163, 5.675, 11.788], [10.369, 7.135, 12.073], [2.263, 4.556, 7.367], [8.531, 4.134, 7.696], [7.034, 0.307, 10.456], [10.399, 9.663, 6.634], [6.222, 5.468, 5.357], [3.064, 0.186, 8.878], [0.941, 8.164, 12.745], [7.186, 9.444, 6.693], [9.42, 8.383, 18.869], [4.199, 9.354, 24.466], [7.617, 8.301, 20.573], [9.402, 7.052, 20.345], [9.436, 1.707, 22.464], [7.696, 6.914, 24.42], [7.701, 9.357, 24.469], [5.947, 2.955, 24.048], [6.042, 1.972, 20.318], [7.698, 0.296, 22.943], [0.732, 8.344, 20.614], [7.698, 0.522, 20.844], [4.197, 1.661, 24.416], [0.539, -0.797, 19.1], [4.202, 5.541, 22.942], [9.449, -0.823, 22.655], [2.785, 5.978, 18.75], [4.196, 4.104, 24.474], [4.088, 8.408, 20.291], [2.442, 1.701, 22.463], [0.702, 4.101, 24.478], [9.444, 6.955, 22.463], [5.951, -0.822, 22.651], [7.919, 3.092, 20.199], [0.414, 3.058, 20.131], [7.556, 5.811, 20.721], [2.496, 1.852, 20.266], [5.956, 8.557, 18.614], [2.454, 3.495, 19.04], [5.951, 8.206, 24.041], [5.944, 1.704, 22.46], [4.274, 4.388, 19.156], [7.697, 4.106, 24.478], [9.432, 1.804, 20.417], [10.533, 3.653, 17.276], [0.692, 1.659, 24.419], [9.446, 2.956, 24.053], [5.863, 7.206, 20.309], [5.95, 4.425, 22.658], [6.156, 0.528, 18.889], [7.698, 5.544, 22.948], [4.181, 5.828, 20.825], [1.071, 6.106, 17.11], [2.452, 8.203, 24.041], [0.702, 5.538, 22.946], [7.736, -0.809, 19.105], [4.115, 3.748, 16.974], [2.458, 6.95, 22.456], [7.691, 1.663, 24.421], [4.206, 6.912, 24.414], [9.45, 4.429, 22.666], [2.438, 7.251, 20.442], [4.198, 0.292, 22.941], [0.808, 4.643, 18.893], [0.846, 5.805, 20.703], [4.257, 3.053, 20.683], [0.659, 0.558, 20.833], [0.707, 6.909, 24.413], [3.453, 7.016, 16.529], [2.45, 4.423, 22.656], [9.449, 8.208, 24.046], [9.405, 0.493, 18.878], [9.438, 5.461, 19.065], [0.7, 9.35, 24.472], [7.506, 4.71, 18.859], [4.349, -0.459, 18.968], [4.253, 0.588, 20.766], [2.447, -0.825, 22.652], [0.698, 0.291, 22.946], [2.448, 2.955, 24.048], [2.009, 8.157, 18.318], [5.951, 6.954, 22.456], [7.761, 6.367, 17.26], [5.725, 7.825, 16.394], [8.066, 3.631, 17.115], [2.794, -0.105, 14.874], [9.543, 7.619, 15.917], [0.709, 0.94, 15.163], [9.572, 2.711, 15.215], [8.449, 6.46, 15.909], [9.298, 5.18, 15.584], [7.393, 6.788, 14.892], [2.226, 2.093, 16.482], [9.387, -0.612, 14.776], [3.661, 2.308, 16.923], [5.262, 9.683, 14.837], [2.321, 0.132, 19.071], [5.761, 5.895, 18.755], [9.355, 3.708, 16.319], [7.983, 9.366, 16.865], [3.984, 1.645, 18.279], [4.547, 1.446, 15.847], [4.15, -0.086, 15.542], [9.314, 9.21, 16.116], [4.094, -0.776, 16.942], [10.579, -0.767, 16.869], [5.969, 3.385, 18.861], [2.308, 6.868, 17.487]]}, "notes_on_the_results": {"known_limit": "Where our DFT code holds a lanthanide's 4f shell in the core, it uses pslibrary's PAW files with an added f projector. That projector was set by agreement with VASP, so a repeat in VASP isn't wholly independent. "}, "run_times": ["melt and quench of 2 cells with the learned potential PET-MAD, 64 runs (170 atoms): 2,153 to 7,219 s each on 4 vCPUs (AMD EPYC, Intel Xeon).", "r²SCAN relaxation in our DFT code, 128 runs (170 atoms): 154 to 1,458 s each on 16 vCPUs (AMD EPYC, Intel Xeon).", "HSE06 single point in our DFT code, 4 runs (170 atoms): 589 to 889 s each on 16 vCPUs (AMD EPYC, Intel Xeon)."]}